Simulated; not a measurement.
{"formula": "BaAlF5", "space_group": "P2_12_12_1", "property": "refractive index and optical absorption", "method": {"name": "r²SCAN by independent particles, moved to HSE06's gap, without excitons, local fields, phonons or spin–orbit coupling", "program": "dft", "known_error": "In our tests on 54 crystals with direct gaps over 1.2 eV, it missed the refractive index measured below the gap by 3% on average, while Abbe numbers were about a quarter too high, and absorption near the edge was often only half the measured."}, "notes": ["The onsets rest on HSE06's gap, which is too narrow in such halides, and leave out excitons, which lower a real edge and so take back part of that error. In our tests on five, that gap lay from 1.5 eV under the measured edge of absorption to 0.3 above it.", "The remaining notes are on the crystal's structure and ground state.", "The gap of a halide in r²SCAN is typically 25 to 35% too narrow, by our tests."], "values": {"refractive_index_at_long_wavelengths": 1.47, "electronic_permittivity": 2.18, "refractive_index_at_589_nm": 1.48, "refractive_index_at_589_nm_by_polarisation": {"along a": 1.48, "along b": 1.48, "along c": 1.49}, "birefringence_at_long_wavelengths": 0.009, "birefringence_at_589_nm": 0.009, "abbe_number": 110, "onset_of_direct_absorption_at_1_per_μm_eV": 10.17, "onset_above_band_gap_eV": 0.16, "onset_of_direct_absorption_at_10_per_μm_eV": 10.92, "direct_absorption_at_589_nm_per_μm": 0, "efficiency_of_an_ideal_solar_cell_0.5_μm_thick_by_direct_absorption_percent": 0.0}, "structure": {"cell": {"a": 4.87, "b": 5.624, "c": 13.693}, "sites": [["Ba", "4a", 0.2275, 0.1595, 0.3421], ["Al", "4a", 0.1784, 0.1493, 0.084], ["F", "4a", 0.0262, 0.8449, 0.4989], ["F", "4a", 0.0491, 0.9003, 0.0194], ["F", "4a", 0.1082, 0.6496, 0.332], ["F", "4a", 0.1512, 0.0491, 0.6669], ["F", "4a", 0.2006, 0.5959, 0.6485]], "relaxed_in": "r²SCAN", "starting_structure": "a measured one from the Crystallography Open Database"}, "ground_state": {"method": "r²SCAN", "program": "dft", "energy_above_hull_meV_per_atom": 0, "magnetic_order": "none"}, "notes_on_the_results": {"notes": ["Every transition is moved up by 1.31 eV, which makes the least direct gap 10.01 eV, as in HSE06. That is also its band gap.", "The transition across r²SCAN's least direct gap, at Γ, is forbidden or nearly so: its Kane energy 2|p|²/m is under 0.01 eV. The first transition at that point whose mean Kane energy is 1 eV or more lies 0.04 eV higher.", "Some polarisation reaches 1 per μm at 10.07 eV, and at 10.32 eV all of them do, a spread of 0.25 eV. By axis, it is first reached at 10.07 eV along a, 10.32 eV along b and 10.24 eV along c.", "Up to 17 eV, the mean ε₂, smoothed, has a peak of 2.7 at 12.5 eV."]}, "run_times": {"this_property": ["HSE06 single point (28 atoms, 18 k-points): 1.9 min on 16 vCPUs (AMD EPYC).", "r²SCAN single point with independent-particle optics, 2 runs (28 atoms, 50 k-points): 33 s (1 k-point for the optics, 91 empty bands) and 9.5 min (125 empty bands) on 4 vCPUs (AMD EPYC).", "Together these used 71 vCPU-minutes."]}}